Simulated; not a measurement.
{"series": "Ions by the loss of Me from HfMeX2, in the gas", "what_changes": "the ligand X", "about": "These values are gathered from the members' own records, and the series may have further members that aren't given here. A pair of members is compared in the methods that have both. The methods disagree on it if two put it in opposite orders, each by more than any stated margin, and it's otherwise too close to tell if one is within that margin. Signs are counted likewise. A percentage is null where the mean size is within the margin. Agreement between methods doesn't show that they're right.", "quantities": [{"quantity": "the threshold at 0 K of dissociative attachment, with the electron on what is lost, in eV", "methods_and_checks": ["A threshold is the least energy that an electron has to bring for the parts at rest, with no barrier or resonance calculated, and a negative one means that the step gives out energy. Single points in PySCF, in a triple-zeta basis with diffuse functions (quadruple zeta for CCSD(T)), on ωB97X-D3(BJ) structures, with a shared spin–orbit shift and, unless the value is vertical, zero-point energy. A member may never have been made. Each ion has the lowest form that any start reached. Other isomers weren't searched for, and may lie lower. Thresholds of attachment aren't checked against measurements."], "members": [{"member": "e⁻ + HfCp2Me → HfCp2 + CH3⁻ (X = Cp)", "note": "The singlet of HfCp2 lies too close to its triplet to be sure of its spin.", "ωB97M-V": 3.25, "PBE0-D3(BJ)": 3.17, "r²SCAN-D4": 3.12, "B2GP-PLYP-D3(BJ)": 3.26}, {"member": "e⁻ + Hf(MeCp)2Me → Hf(MeCp)2 + CH3⁻ (X = MeCp, methylcyclopentadienyl)", "note": "The singlet of Hf(MeCp)2 lies too close to its triplet to be sure of its spin.", "ωB97M-V": 3.32, "PBE0-D3(BJ)": 3.24, "r²SCAN-D4": 3.19, "B2GP-PLYP-D3(BJ)": 3.32}, {"member": "e⁻ + HfMeF2 → HfF2 + CH3⁻ (X = F)", "ωB97M-V": 2.89, "PBE0-D3(BJ)": 3.24, "r²SCAN-D4": 3.23, "B2GP-PLYP-D3(BJ)": 3.03, "CCSD(T)": 2.76}, {"member": "e⁻ + HfMeCl2 → HfCl2 + CH3⁻ (X = Cl)", "note": "In the reference determinant of CCSD(T), HfCl2 is a mixture of spins (⟨S²⟩ is 0.51, against 0.00 for a pure singlet), which makes CCSD(T) and B2GP-PLYP-D3(BJ) less sure.", "ωB97M-V": 2.98, "PBE0-D3(BJ)": 3.26, "r²SCAN-D4": 3.32, "B2GP-PLYP-D3(BJ)": 3.16, "CCSD(T)": 2.98}, {"member": "e⁻ + HfMe(NMe2)2 → Hf(NMe2)2 + CH3⁻ (X = NMe2, dimethylamido)", "ωB97M-V": 2.86, "PBE0-D3(BJ)": 3.13, "r²SCAN-D4": 3.31, "B2GP-PLYP-D3(BJ)": 2.96}], "agreement": {"margin": 0.05, "all methods": {"on_each_member's_sign": {"agree": 5, "disagree": 0}, "on_each_pair's_order": {"agree": 1, "disagree": 6, "too_close_to_tell": 3}}, "PBE0-D3(BJ) against ωB97M-V": {"on_each_member's_sign": {"agree": 5, "disagree": 0}, "on_each_pair's_order": {"agree": 3, "disagree": 2, "too_close_to_tell": 5}, "mean_difference": 0.148, "mean_absolute_difference_as_percent_of_the_mean_size": 6.9, "mean_absolute_difference_in_changes_between_members_as_percent_of_their_mean_size": 95.3}, "r²SCAN-D4 against ωB97M-V": {"on_each_member's_sign": {"agree": 5, "disagree": 0}, "on_each_pair's_order": {"agree": 2, "disagree": 5, "too_close_to_tell": 3}, "mean_difference": 0.174, "mean_absolute_difference_as_percent_of_the_mean_size": 9.1, "mean_absolute_difference_in_changes_between_members_as_percent_of_their_mean_size": 127.3}, "B2GP-PLYP-D3(BJ) against ωB97M-V": {"on_each_member's_sign": {"agree": 5, "disagree": 0}, "on_each_pair's_order": {"agree": 9, "disagree": 0, "too_close_to_tell": 1}, "mean_difference": 0.086, "mean_absolute_difference_as_percent_of_the_mean_size": 2.8, "mean_absolute_difference_in_changes_between_members_as_percent_of_their_mean_size": 38.3}, "CCSD(T) against ωB97M-V": {"on_each_member's_sign": {"agree": 2, "disagree": 0}, "on_each_pair's_order": {"agree": 1, "disagree": 0}, "mean_difference": -0.065, "mean_absolute_difference_as_percent_of_the_mean_size": 2.2, "mean_absolute_difference_in_changes_between_members_as_percent_of_their_mean_size": 144.4}}}, {"quantity": "the threshold at 0 K of dissociative ionisation, in eV", "methods_and_checks": ["A threshold is the least energy that an electron has to bring for the parts at rest, with no barrier or resonance calculated, and a negative one means that the step gives out energy. Single points in PySCF, in a triple-zeta basis with diffuse functions (quadruple zeta for CCSD(T)), on ωB97X-D3(BJ) structures, with a shared spin–orbit shift and, unless the value is vertical, zero-point energy. A member may never have been made. Each ion has the lowest form that any start reached. Other isomers weren't searched for, and may lie lower. The check that follows covers only the members that are marked as within it. On 16 measured thresholds of dissociative ionisation (of halomethanes, three hydrides and three carbonyls), ωB97M-V is off by a mean of 0.25 eV (2.1%), which passes the limit of 3% that was set beforehand, as do its trends."], "members": [{"member": "e⁻ + HfCp2Me → HfCp2⁺ + CH3 + 2 e⁻ (X = Cp)", "ωB97M-V": 8.53, "PBE0-D3(BJ)": 8.41, "r²SCAN-D4": 8.39, "B2GP-PLYP-D3(BJ)": 8.5}, {"member": "e⁻ + Hf(MeCp)2Me → Hf(MeCp)2⁺ + CH3 + 2 e⁻ (X = MeCp, methylcyclopentadienyl)", "ωB97M-V": 8.42, "PBE0-D3(BJ)": 8.29, "r²SCAN-D4": 8.27, "B2GP-PLYP-D3(BJ)": 8.39}, {"member": "e⁻ + HfMeF2 → HfF2⁺ + CH3 + 2 e⁻ (X = F)", "ωB97M-V": 10.73, "PBE0-D3(BJ)": 10.68, "r²SCAN-D4": 10.59, "B2GP-PLYP-D3(BJ)": 10.66, "CCSD(T)": 10.67}, {"member": "e⁻ + HfMeCl2 → HfCl2⁺ + CH3 + 2 e⁻ (X = Cl)", "ωB97M-V": 10.7, "PBE0-D3(BJ)": 10.59, "r²SCAN-D4": 10.53, "B2GP-PLYP-D3(BJ)": 10.58, "CCSD(T)": 10.65}, {"member": "e⁻ + HfMe(NMe2)2 → Hf(NMe2)2⁺ + CH3 + 2 e⁻ (X = NMe2, dimethylamido)", "ωB97M-V": 8.79, "PBE0-D3(BJ)": 8.67, "r²SCAN-D4": 8.62, "B2GP-PLYP-D3(BJ)": 8.63}], "agreement": {"margin": 0.05, "all methods": {"on_each_member's_sign": {"agree": 5, "disagree": 0}, "on_each_pair's_order": {"agree": 9, "disagree": 0, "too_close_to_tell": 1}}, "PBE0-D3(BJ) against ωB97M-V": {"on_each_member's_sign": {"agree": 5, "disagree": 0}, "on_each_pair's_order": {"agree": 9, "disagree": 0, "too_close_to_tell": 1}, "mean_difference": -0.106, "mean_absolute_difference_as_percent_of_the_mean_size": 1.1, "mean_absolute_difference_in_changes_between_members_as_percent_of_their_mean_size": 2.5}, "r²SCAN-D4 against ωB97M-V": {"on_each_member's_sign": {"agree": 5, "disagree": 0}, "on_each_pair's_order": {"agree": 9, "disagree": 0, "too_close_to_tell": 1}, "mean_difference": -0.154, "mean_absolute_difference_as_percent_of_the_mean_size": 1.6, "mean_absolute_difference_in_changes_between_members_as_percent_of_their_mean_size": 1.3}, "B2GP-PLYP-D3(BJ) against ωB97M-V": {"on_each_member's_sign": {"agree": 5, "disagree": 0}, "on_each_pair's_order": {"agree": 9, "disagree": 0, "too_close_to_tell": 1}, "mean_difference": -0.082, "mean_absolute_difference_as_percent_of_the_mean_size": 0.9, "mean_absolute_difference_in_changes_between_members_as_percent_of_their_mean_size": 5.2}, "CCSD(T) against ωB97M-V": {"on_each_member's_sign": {"agree": 2, "disagree": 0}, "on_each_pair's_order": {"agree": 0, "disagree": 0, "too_close_to_tell": 1}, "mean_difference": -0.055, "mean_absolute_difference_as_percent_of_the_mean_size": 0.5, "mean_absolute_difference_in_changes_between_members_as_percent_of_their_mean_size": null}}}, {"quantity": "the threshold at 0 K of dissociative attachment, with the electron on what remains, in eV", "methods_and_checks": ["A threshold is the least energy that an electron has to bring for the parts at rest, with no barrier or resonance calculated, and a negative one means that the step gives out energy. Single points in PySCF, in a triple-zeta basis with diffuse functions (quadruple zeta for CCSD(T)), on ωB97X-D3(BJ) structures, with a shared spin–orbit shift and, unless the value is vertical, zero-point energy. A member may never have been made. Each ion has the lowest form that any start reached. Other isomers weren't searched for, and may lie lower. Thresholds of attachment aren't checked against measurements."], "members": [{"member": "e⁻ + HfCp2Me → HfCp2⁻ + CH3 (X = Cp)", "ωB97M-V": 3.21, "PBE0-D3(BJ)": 2.8, "r²SCAN-D4": 2.62, "B2GP-PLYP-D3(BJ)": 3.02}, {"member": "e⁻ + Hf(MeCp)2Me → Hf(MeCp)2⁻ + CH3 (X = MeCp, methylcyclopentadienyl)", "ωB97M-V": 3.27, "PBE0-D3(BJ)": 2.87, "r²SCAN-D4": 2.69, "B2GP-PLYP-D3(BJ)": 3.07}, {"member": "e⁻ + HfMeF2 → HfF2⁻ + CH3 (X = F)", "ωB97M-V": 2.15, "PBE0-D3(BJ)": 2.25, "r²SCAN-D4": 2.25, "B2GP-PLYP-D3(BJ)": 2.15, "CCSD(T)": 2.04}, {"member": "e⁻ + HfMeCl2 → HfCl2⁻ + CH3 (X = Cl)", "ωB97M-V": 1.78, "PBE0-D3(BJ)": 1.91, "r²SCAN-D4": 1.95, "B2GP-PLYP-D3(BJ)": 1.76, "CCSD(T)": 1.69}, {"member": "e⁻ + HfMe(NMe2)2 → Hf(NMe2)2⁻ + CH3 (X = NMe2, dimethylamido)", "ωB97M-V": 3.01, "PBE0-D3(BJ)": 2.98, "r²SCAN-D4": 2.93, "B2GP-PLYP-D3(BJ)": 2.97}], "agreement": {"margin": 0.05, "all methods": {"on_each_member's_sign": {"agree": 5, "disagree": 0}, "on_each_pair's_order": {"agree": 7, "disagree": 2, "too_close_to_tell": 1}}, "PBE0-D3(BJ) against ωB97M-V": {"on_each_member's_sign": {"agree": 5, "disagree": 0}, "on_each_pair's_order": {"agree": 8, "disagree": 2}, "mean_difference": -0.122, "mean_absolute_difference_as_percent_of_the_mean_size": 8.0, "mean_absolute_difference_in_changes_between_members_as_percent_of_their_mean_size": 39.1}, "r²SCAN-D4 against ωB97M-V": {"on_each_member's_sign": {"agree": 5, "disagree": 0}, "on_each_pair's_order": {"agree": 8, "disagree": 2}, "mean_difference": -0.196, "mean_absolute_difference_as_percent_of_the_mean_size": 11.3, "mean_absolute_difference_in_changes_between_members_as_percent_of_their_mean_size": 54.5}, "B2GP-PLYP-D3(BJ) against ωB97M-V": {"on_each_member's_sign": {"agree": 5, "disagree": 0}, "on_each_pair's_order": {"agree": 8, "disagree": 0, "too_close_to_tell": 2}, "mean_difference": -0.09, "mean_absolute_difference_as_percent_of_the_mean_size": 3.4, "mean_absolute_difference_in_changes_between_members_as_percent_of_their_mean_size": 14.1}, "CCSD(T) against ωB97M-V": {"on_each_member's_sign": {"agree": 2, "disagree": 0}, "on_each_pair's_order": {"agree": 1, "disagree": 0}, "mean_difference": -0.1, "mean_absolute_difference_as_percent_of_the_mean_size": 5.1, "mean_absolute_difference_in_changes_between_members_as_percent_of_their_mean_size": 5.4}}}]}